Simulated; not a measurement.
{"formula": "Rb5I4Br", "space_group": "I4/mmm", "property": "spin–orbit splittings at the band edges", "method": {"name": "r²SCAN with spin–orbit coupling", "program": "dft", "known_error": "In our tests on 11 semiconductors with no atom heavier than tellurium, r²SCAN's split-off energies were typically 5% under the measured ones (in Carrier and Wei, arXiv:cond-mat/0403409), while its gaps are usually too narrow, and its spin splittings have had only one test against measurement (Sakano et al., arXiv:1205.3005)."}, "notes": ["The bands, and so the gap, were made self-consistent with spin–orbit coupling, with no atom moved.", "The crystal has an inversion, which with time reversal keeps every level twofold, so no band's spins are split.", "The remaining notes are on the crystal's structure and ground state.", "The gap of a halide in r²SCAN+rVV10 is typically 25 to 35% too narrow, by our tests.", "With spin–orbit coupling a gap in r²SCAN+rVV10 is usually too narrow, so it needn't be nearer the real one than the gap without."], "values": {"r²SCAN_gap_without_the_coupling_eV": 4.47, "r²SCAN_gap_with_the_coupling_eV": 4.16, "valence_top_at": "Γ", "conduction_bottom_at": "Γ", "valence_spin_splitting_meV": 0, "valence_spin_splitting_coefficient_α_eV_Å": 0, "conduction_spin_splitting_meV": 0, "conduction_spin_splitting_coefficient_α_eV_Å": 0}, "structure": {"cell": {"a": 5.111, "c": 36.045}, "sites": [["Rb", "2a", 0, 0, 0], ["Rb", "4e", 0, 0, 0.2002], ["Rb", "4e", 0, 0, 0.404], ["I", "4e", 0, 0, 0.0994], ["I", "4e", 0, 0, 0.3017], ["Br", "2b", 0, 0, 0.5]], "relaxed_in": "r²SCAN+rVV10", "starting_structure": "a calculated one from the Alexandria database"}, "ground_state": {"method": "r²SCAN+rVV10", "program": "dft", "energy_above_hull_meV_per_atom": 8, "magnetic_order": "none"}, "notes_on_the_results": {"notes": ["Without the coupling, neither edge is a threefold level that lies clear of the other bands, so no split-off energy is given."]}, "run_times": {"this_property": ["r²SCAN single point, 2 runs (10 atoms): 9 s (25 k-points) and 17 s (81 k-points) on 4 vCPUs (Intel Xeon).", "r²SCAN single point with band energies, 2 runs (10 atoms, 25 k-points): 9 s (bands at 3 k-points) and 24 s (bands at 29 k-points) on 4 vCPUs (Intel Xeon).", "r²SCAN+SOC single point with band energies (10 atoms, 25 k-points, with a search for the band edges over many further k-points): 13 s on 16 vCPUs (Intel Xeon).", "Together these used 7.4 vCPU-minutes."]}}